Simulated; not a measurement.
{"formula": "Mg3Cu4Zn2", "space_group": "C2/m", "property": "electric field gradients and quadrupole couplings", "method": {"name": "r²SCAN", "program": "dft", "known_error": "In our tests on 74 crystals, 83 quadrupole couplings of various elements lay typically 10% from the measured ones, and within 25% four times in five, though small ones can be far off."}, "notes": ["The gradients are for atoms at rest. Vzz is the tensor's principal value of largest size. A coupling is the size of eQVzz/h, for the isotope's tabulated quadrupole moment Q (Stone, IAEA, INDC(NDS)-0833, 2021). A site's number counts its element's sites in the structure's order."], "caution": "Some of these results are doubtful; see the notes after them.", "values": {"sites": {"Mg1": {"Vzz_1e21_V_per_m2": -0.16, "asymmetry": 0.13, "isotope": "25Mg", "quadrupole_coupling_size_MHz": 0.769, "highest_NQR_line_MHz": 0.23}, "Mg2": {"Vzz_1e21_V_per_m2": 0.08, "asymmetry": 0.96, "isotope": "25Mg", "quadrupole_coupling_size_MHz": 0.388, "highest_NQR_line_MHz": 0.103}, "Mg3": {"Vzz_1e21_V_per_m2": 0.23, "asymmetry": 0.22, "isotope": "25Mg", "quadrupole_coupling_size_MHz": 1.11, "highest_NQR_line_MHz": 0.33}, "Cu1": {"Vzz_1e21_V_per_m2": -3.63, "asymmetry": 0.21, "Vzz_axis": "at 45° to its shortest bond (to Zn)", "isotope": "63Cu", "quadrupole_coupling_size_MHz": 19.3, "highest_NQR_line_MHz": 9.73}, "Cu2": {"Vzz_1e21_V_per_m2": -4.74, "asymmetry": 0.34, "Vzz_axis": "at 45° to its shortest bond (to Zn)", "isotope": "63Cu", "quadrupole_coupling_size_MHz": 25.2, "highest_NQR_line_MHz": 12.8}, "Cu3": {"Vzz_1e21_V_per_m2": -4.8, "asymmetry": 0.29, "Vzz_axis": "at 44° to its shortest bond (to Zn)", "isotope": "63Cu", "quadrupole_coupling_size_MHz": 25.5, "highest_NQR_line_MHz": 12.9}, "Zn1": {"Vzz_1e21_V_per_m2": -5.17, "asymmetry": 0.3, "isotope": "67Zn", "quadrupole_coupling_size_MHz": 15.3, "highest_NQR_line_MHz": 4.5}, "Zn2": {"Vzz_1e21_V_per_m2": -6.14, "asymmetry": 0.03, "isotope": "67Zn", "quadrupole_coupling_size_MHz": 18.1, "highest_NQR_line_MHz": 5.43}, "Zn3": {"Vzz_1e21_V_per_m2": -5.41, "asymmetry": 0.13, "isotope": "67Zn", "quadrupole_coupling_size_MHz": 16.0, "highest_NQR_line_MHz": 4.77}}}, "structure": {"cell": {"a": 8.652, "b": 5.022, "c": 12.068, "beta": 90.13}, "sites": [["Mg", "4i", 0.1665, 0, 0.4587], ["Mg", "4i", 0.1683, 0, 0.2131], ["Mg", "4i", 0.4995, 0, 0.1271], ["Cu", "4e", 0.25, 0.25, 0], ["Cu", "4i", 0.3336, 0, 0.665], ["Cu", "8j", 0.0832, 0.2498, 0.666], ["Zn", "2a", 0, 0, 0], ["Zn", "2d", 0, 0.5, 0.5], ["Zn", "4i", 0.1706, 0, 0.8309]], "relaxed_in": "r²SCAN", "starting_structure": "a guess, made by putting other elements into another crystal's structure, and relaxing or resizing it with learned potentials"}, "ground_state": {"method": "r²SCAN", "program": "dft", "energy_above_hull_meV_per_atom": 0, "magnetic_order": "none"}, "notes_on_the_results": {"notes": ["By Löwdin's projections, Cu1's d orbitals hold 9.83 electrons, and dxy + dx²−y² − (dxz + dyz)/2 − dz² is +0.02, with z along the axis of Vzz; Cu2's d orbitals hold 9.82 electrons, and dxy + dx²−y² − (dxz + dyz)/2 − dz² is +0.02, with z along the axis of Vzz; Cu3's d orbitals hold 9.82 electrons, and dxy + dx²−y² − (dxz + dyz)/2 − dz² is +0.02, with z along the axis of Vzz. These counts move charge from anions to cations, so they compare only between sites with like neighbours, and to about 0.03 electron. A positive imbalance makes Vzz more positive, but uneven p orbitals, which aren't counted, often outweigh it.", "At Mg1, Mg2, Mg3, Zn1, Zn2 and Zn3, a coarser mesh of k-points may change the gradient by up to a quarter, or by 0.04 × 10²¹ V/m² where it is small.", "Where the asymmetry is near 1, Vzz's sign and axis say little."]}, "run_times": {"this_property": ["r²SCAN single point with electric field gradients, 2 runs (18 atoms): 40 s (768 k-points) and 42 s (336 k-points) on 16 vCPUs.", "r²SCAN single point (18 atoms, 336 k-points): 31 s on 16 vCPUs (AMD EPYC).", "Together these used 30 vCPU-minutes."]}}